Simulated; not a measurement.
{"formula": "Ca3AgBi2", "space_group": "Pnma", "property": "electric field gradients and quadrupole couplings", "method": {"name": "r²SCAN+rVV10", "program": "dft", "known_error": "In our tests on 74 crystals, none a known magnet or with a U, 83 quadrupole couplings lay typically 10% from the measured ones, but small ones can be far off, and in four salts with nearly degenerate d orbitals Fe's Mössbauer splittings were mostly 1.6 to 3 times too large."}, "notes": ["The gradients are for atoms at rest. Vzz is the tensor's principal value of largest size. A coupling is the size of eQVzz/h, for the isotope's tabulated quadrupole moment Q (Stone, IAEA, INDC(NDS)-0833, 2021, and for Bi arXiv:2503.19488). A site's number counts its element's sites in the structure's order. The gradients are calculated with harder PAW data than usual, which can change the gradients at elements other than Bi by about a tenth.", "Spin–orbit coupling is left out, which can move the gradients at and beside Bi. In our tests it moved some heavy elements' by next to nothing, and Bi's in Bi₂Se₃ by over half.", "The gradients are those of the magnetic state, whose order, uneven filling of the orbitals or slight distortion can give a site a gradient or an asymmetry that the structure's symmetry forbids. Where it makes a site's atoms differ, the largest is given. An NQR line leaves out the hyperfine field of that order, which would split it.", "The remaining notes are on the crystal's structure and ground state.", "r²SCAN+rVV10 can choose the wrong magnetic order, or give one to a crystal that really has none."], "caution": "Some of these results are doubtful; see the notes after them.", "values": {"sites": {"Ca1": {"Vzz_1e21_V_per_m2": -0.47, "asymmetry": 0.48, "isotope": "43Ca", "quadrupole_coupling_size_MHz": 0.459, "highest_NQR_line_MHz": 0.096}, "Ca2": {"Vzz_1e21_V_per_m2": 1.52, "asymmetry": 0.33, "isotope": "43Ca", "quadrupole_coupling_size_MHz": 1.5, "highest_NQR_line_MHz": 0.318}, "Ca3": {"Vzz_1e21_V_per_m2": 0.51, "asymmetry": 0.35, "isotope": "43Ca", "quadrupole_coupling_size_MHz": 0.502, "highest_NQR_line_MHz": 0.106}, "Ag": {"Vzz_1e21_V_per_m2": 9.38, "asymmetry": 0.26}, "Bi1": {"Vzz_1e21_V_per_m2": 27.5, "asymmetry": 0.85, "Vzz_axis": "at 18° to its shortest bond (to Ag)", "isotope": "209Bi", "quadrupole_coupling_size_MHz": 281, "highest_NQR_line_MHz": 43.9}, "Bi2": {"Vzz_1e21_V_per_m2": -23.6, "asymmetry": 0.97, "isotope": "209Bi", "quadrupole_coupling_size_MHz": 241, "highest_NQR_line_MHz": 36.9}}}, "structure": {"cell": {"a": 12.44, "b": 4.677, "c": 12.369}, "sites": [["Ca", "4c", 0.0548, 0.25, 0.1254], ["Ca", "4c", 0.2228, 0.25, 0.7934], ["Ca", "4c", 0.3684, 0.25, 0.0561], ["Ag", "4c", 0.132, 0.25, 0.365], ["Bi", "4c", 0.3171, 0.25, 0.4992], ["Bi", "4c", 0.4924, 0.25, 0.8166]], "relaxed_in": "r²SCAN+rVV10", "starting_structure": "a calculated one from the Alexandria database"}, "ground_state": {"method": "r²SCAN+rVV10", "program": "dft", "energy_above_hull_meV_per_atom": 74, "magnetic_order": "antiferromagnetic"}, "notes_on_the_results": {"notes": ["By Löwdin's projections, Bi1's p orbital along the axis of Vzz holds 1.32 electrons, and the two across it 1.44 each on average; Bi2's p orbital along the axis of Vzz holds 1.47 electrons, and the two across it 1.37 each on average. These counts move charge from anions to cations, so they compare only between sites with like neighbours, and to about 0.03 electron. In our tests an imbalance of under 0.2 electron followed the gradient poorly.", "Where the asymmetry is near 1, Vzz's sign and axis say little.", "The remaining notes are on the crystal's structure and ground state.", "The ground state's band edges weren't searched for again with spin–orbit coupling, so its gap with that may be too wide.", "In r²SCAN+rVV10, a gap as narrow as this crystal's is often half the real one, or less."]}, "run_times": {"this_property": ["r²SCAN+rVV10 single point with electric field gradients (24 atoms, 72 k-points, spin-polarised, 800 eV cutoff): 3.6 min on 16 vCPUs (Intel Xeon).", "r²SCAN+rVV10 single point (24 atoms, 72 k-points, spin-polarised): 2.0 min on 16 vCPUs (Intel Xeon).", "Together these used 90 vCPU-minutes."]}}